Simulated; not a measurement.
{"formula": "EuOBr", "space_group": "P4/nmm", "property": "magnetic moments under pressure", "method": {"name": "r²SCAN+rVV10, from cells of slightly less and more volume with the shape and atoms relaxed, at 0 K", "program": "dft", "known_error": "In our tests of r²SCAN on three strongly magnetic metals, the net moment's fall with pressure was within 12% of the measured one in two of them, but three times too small in YFe₂, and in 29 crystals whose d ln m/d ln V was 1 or more, another meta-GGA found no magnetic order in half, and typically differed by a factor of two in the rest."}, "notes": ["Its molecules, chains or layers are only weakly bound to one another, so the modulus, and any slope per GPa, is rough.", "The remaining notes are on the crystal's structure and ground state.", "r²SCAN can make the volume of a compound of divalent Eu 5% too small. It also binds trivalent Eu too weakly, by about 0.6 eV for each Eu atom beyond its usual error, in our test against measurement."], "caution": "The crystal's structure or ground state is in some doubt; see the notes after the results.", "values": {"log_moment_slope_with_log_volume": 0.01, "hydrostatic_bulk_modulus_GPa": 24.2}, "structure": {"origin_choice": 2, "cell": {"a": 3.898, "c": 8.072}, "sites": [["Eu", "2c", 0.25, 0.25, 0.1483], ["O", "2a", 0.75, 0.25, 0], ["Br", "2c", 0.25, 0.25, 0.656]], "relaxed_in": "r²SCAN+rVV10", "starting_structure": "a measured one from the Crystallography Open Database"}, "ground_state": {"method": "r²SCAN+rVV10", "program": "dft", "energy_above_hull_meV_per_atom": 0, "magnetic_order": "ferromagnetic", "kind_of_order_is_decided_in_this_method": false}, "notes_on_the_results": {"notes": ["With 2% less and more volume (steps of 0.02 in ln V), and the shape and atoms relaxed, in the same magnetic order, the pressure changes by +0.52 and −0.45 GPa, which is a bulk modulus of 24.2 GPa. Each 1% of volume changes a by −0.01% and c by 1.02%.", "The integral of the spin density's size, which is 2.13 μB per atom, changes by −0.03% when squeezed and by +0.03% when stretched, so d ln m/d ln V is 0.01. The net moment doesn't change.", "The remaining notes are on the crystal's structure and ground state.", "Its Eu has a moment of about 6 μB, which marks it as trivalent, or nearly so. The real trivalent ion has no moment in its ground state, since its orbital moment, which is left out here, cancels its spin. r²SCAN+rVV10 also puts its one empty majority-spin 4f level at or just above the Fermi level, which closes any real gap or makes it far too narrow.", "The magnetic order is undecided, since the lowest states are too close to rank with confidence.", "r²SCAN puts europium's filled 4f states too high, which often closes a gap, and then makes its magnetic order unreliable. In that functional the crystal's electrons nearly fill whole bands, so the real one may well be a semiconductor.", "r²SCAN+rVV10 can choose the wrong magnetic order in a metal."]}, "run_times": {"this_property": ["r²SCAN+rVV10 relaxation in a fixed cell, 5 runs (6 atoms, 726 k-points, spin-polarised): from 9 s (1 step) to 20 s (4 steps) on 16 vCPUs (AMD EPYC), summing to 77 s."]}}